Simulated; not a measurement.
{"film": "amorphous In–Ga–Zn oxide (In:Ga:Zn = 1:1:2)", "defect": "an oxygen vacancy", "method": "Plane-wave PAW DFT in VASP 6.6.1, with the potentials In_d, Ga_d_GW, Zn, O and H, at 450 eV, in a periodic amorphous cell of about 72 metal atoms, made self-consistent at the one k-point (¼, ¼, ¼). Each run begins with a rough one in PBEsol, which in a charged cell gives a BRMIX warning, as it starts from neutral atoms. Every run is a single point at a structure that r²SCAN relaxed in our DFT code, in a cell that a learned potential had quenched. A defect's structure is a minimum from a search about one site. It needn't be the lowest there, nor its charge the stable one. The cell has one defect for about 100 O, and a uniform background cancels any charge. Its O are matched to the perfect film's by the least movement, which also names any vacant site, and a distance from the defect is from the nearest of that site and its H. r²SCAN and LAK are meta-GGAs, and HSE06 is a screened hybrid. A quadrupole coupling, as NMR sees it, is C_Q = eQV_zz/h, where V_zz is the largest principal value in size of the electric field gradient at the nucleus, with the atoms at rest and no spin. η is that tensor's asymmetry, from 0 to 1, and near 1 the sign of C_Q means little. Q is 2.85783 for ²H, −25.58 for ¹⁷O, 772 for ¹¹⁵In, 107 for ⁷¹Ga and 122 for ⁶⁷Zn, in mb (Pyykkö, Mol. Phys. 116, 1328, 2018), the last good to 8%. The cores are frozen, so their polarisation is left out. The atoms described are any H, any hydroxyl's O, the nearest metal to any H on metal and, where electrons are trapped, the nearby metal or pair of metals whose spheres gain most s electrons in r²SCAN. Beside an H, those must also match the metals that hold the electrons in our DFT code. If that leaves no O or no metal, the most changed one is added, which is that within 4 Å whose 1s level the defect moves most, up or down. In, Ga and Zn count as bonded to O within 2.65, 2.35 and 2.5 Å, and to H within 2.45, 2.2 and 2.25, and H to O within 1.3.", "film's_making": "The film is modelled by 8 cubic, periodic and stoichiometric cells of 162 atoms, with no surface and no hydrogen of their own. A learned potential cooled each from a melt, at 30 K/ps from 1,900 to 700 K, at no pressure. Most compositions were cooled more slowly, but those like this one then tend to crystallise. r²SCAN relaxed the cells to zero pressure, though a cube keeps a shear stress of about 1 GPa, and aged them: it put a vacancy (neutral, and +2) or a proton at each O, or a hydride beside each metal atom, relaxed, undid that and relaxed again, and kept any form that was over 0.04 eV lower with no O–O or metal–metal bond. A wider search can still find lower ones. A sputtered or ALD film isn't made so, and its structure may differ.", "known_errors": "Against PySCF's r²SCAN with all electrons in 11 small molecules, the gradients at In, Ga and Zn were on average 10 to 12% too small with the usual potentials, and 2 to 4% with semicore ones, which free the next s and p shells. With either they were about 4% too small at O, and 3% too large at H. In four cells of amorphous InGaZnO₄, semicore potentials raised In's by 10%, Ga's by 9% and Zn's by 4%. No value here is corrected for that. In five defects' cells with the usual potentials, a cutoff of 600 eV or four k-points moved an element's in r²SCAN by under 1% on average. No larger cell was tried, and no second code has repeated a film.", "lab_check": "Against seven measured couplings of Zn, Ga and O in crystalline oxides and hydroxides, r²SCAN's median miss was 20%, which misses our bar of 15%, LAK's 20% and HSE06's 18%. r²SCAN's were 20 to 26% too small at three Ga, 43% at the one Zn, and up to 17% too large at three O. With semicore potentials, which we tried afterwards, its median miss was 18%. We found none at In or H, or in a film.", "series": "Quadrupole couplings: oxygen vacancies in amorphous In–Ga–Zn oxide (In:Ga:Zn = 1:1:2)", "cell": {"name": "cell 4, site 136", "atoms_with_no_defect": "In18 Ga18 Zn36 O90", "side_Å": 12.73, "film's_density_g/cm³": 5.67}, "charge": "+2", "metals_about_the_vacant_site_in_the_perfect_film": "InGaZn2", "atoms_within_4_Å_of_the_defect_or_described_below,_by_their_numbers_in_this_cell,_xyz_in_Å": "the vacant site: 0.00 0.00 0.00; Zn 59: -1.19 -1.81 1.00; Zn 46: 1.30 -0.65 -1.91; O 118: 0.36 -1.44 1.95; O 105: 0.55 1.16 -2.18; Ga 35: 0.83 0.22 2.49; O 144: 2.16 -1.74 -0.36; O 137: -2.81 -0.99 0.31; O 160: -0.56 3.16 -0.20; O 101: 2.51 0.64 1.92; O 106: -0.41 1.51 2.89; Zn 48: 1.50 -2.79 1.09; O 75: -2.56 1.26 -1.75; Ga 28: -3.33 0.66 -0.20; O 100: -1.11 -3.22 -0.48; Ga 24: 2.22 1.89 -1.87; In 9: -0.99 2.58 -2.19; O 113: 3.12 0.26 -1.94; O 80: 0.68 -2.09 -2.97; In 2: 3.71 -0.35 0.22; O 151: 2.45 2.92 -0.40", "about_this_form": ["The film doesn't go back once this defect is undone, so its changes include a lasting rearrangement."], "nuclei": [{"nucleus": "¹⁷O of atom 160", "is": "the most changed O within 4 Å", "neighbours_(and_how_many_O_each_metal_has)": "Zn at 1.87 Å (4 O), Zn at 1.92 Å (4 O), In at 2.12 Å (5 O)", "from_the_defect_Å": 3.22, "in_the_perfect_film": "Zn at 1.91 Å (4 O), Zn at 1.98 Å (4 O), In at 2.04 Å (4 O), In at 2.32 Å (6 O)", "moved_from_there_Å": 0.55, "in_the_perfect_film_in_r²SCAN": {"C_Q_MHz": -2.49, "η": 0.7}, "C_Q_MHz": {"r²SCAN": -2.43, "LAK": -2.2, "HSE06": -2.58}, "η": {"r²SCAN": 0.73, "LAK": 0.69, "HSE06": 0.7}}, {"nucleus": "¹¹⁵In of atom 9", "is": "the most changed metal within 4 Å", "neighbours": "O at 2.09, 2.10, 2.12, 2.18 and 2.21 Å; nearest metal Zn at 3.20 Å", "from_the_defect_Å": 3.52, "in_the_perfect_film": "O at 2.03, 2.03, 2.04 and 2.09 Å; nearest metal Zn at 3.16 Å", "moved_from_there_Å": 1.48, "in_the_perfect_film_in_r²SCAN": {"C_Q_MHz": 123, "η": 0.45}, "C_Q_MHz": {"r²SCAN": 176, "LAK": 174, "HSE06": 191}, "η": {"r²SCAN": 0.44, "LAK": 0.45, "HSE06": 0.45}}], "other_atoms_within_4_Å": {"columns": "the atom (and its neighbours), its distance from the defect in Å, C_Q in MHz in the perfect film in r²SCAN, the same here in r²SCAN, LAK and HSE06, and η here in r²SCAN", "rows": ["Zn 59 (4 O, was 5 O) 2.38 -9.7 -23.0 -23.2 -24.4 0.20", "Zn 46 (4 O) 2.40 -26.8 30.0 30.6 30.6 0.59", "O 118 (GaZn2, was InGaZn2) 2.45 2.45 4.49 4.19 4.63 0.53", "O 105 (InGaZn) 2.53 4.23 5.28 4.83 5.53 0.56", "Ga 35 (4 O) 2.63 19.0 27.3 27.4 28.6 0.24", "O 144 (In2Zn2) 2.80 1.84 -1.30 -1.31 -1.27 0.90", "O 137 (In2GaZn) 2.99 -3.66 -3.74 -3.46 -3.90 0.70", "O 101 (InGaZn2) 3.23 3.35 3.05 2.82 3.18 0.73", "O 106 (In2Ga) 3.29 -4.29 3.95 3.71 4.09 0.95", "Zn 48 (3 O) 3.35 47.6 47.9 48.5 48.7 0.61", "O 75 (InGa2) 3.35 5.55 4.86 4.45 5.10 0.39", "Ga 28 (4 O) 3.40 26.9 36.1 36.1 37.1 0.16", "O 100 (InZn3) 3.44 -3.26 -2.86 -2.70 -3.06 0.81", "Ga 24 (4 O) 3.47 13.5 -13.9 -14.0 -14.6 0.36", "O 113 (In2GaZn, was InGaZn) 3.69 3.71 -2.00 -1.95 -2.05 0.37", "O 80 (GaZn2) 3.70 5.24 4.70 4.28 4.89 0.46", "In 2 (6 O) 3.74 197 242 239 255 0.74", "O 151 (GaZn2) 3.83 4.98 4.93 4.56 5.13 0.61"]}, "run_times": ["r²SCAN ground state, with core levels and field gradients, in VASP, 2 runs (161 to 162 atoms): 580 to 636 s each on 16 vCPUs (Intel Xeon).", "LAK ground state, with core levels and field gradients, in VASP (161 atoms): 809 s on 16 vCPUs (AMD EPYC).", "HSE06 ground state, with core levels and field gradients, in VASP (161 atoms): 3,871 s on 16 vCPUs (Intel Xeon)."]}